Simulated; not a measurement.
{"formula": "Sr4Pt3Bi8", "space_group": "P-4m2", "property": "optical response and colour of a metal", "method": {"name": "r²SCAN+rVV10", "program": "dft", "known_error": "In our tests on 21 metals, its reflectance near 633 nm missed the measured one by 4 percentage points in the median, but by 19 to 28 in copper, TiN and AuAl₂, and in an earlier test by 38 in VN."}, "notes": ["The spectrum is that of independent particles, without local fields or spin–orbit coupling. The free electrons' damping isn't calculated, but taken as 0.1 eV. The transitions between bands are smeared by 0.1 eV, and their lifetimes, which would smooth peaks and dips, are left out.", "A reflectance is a flat surface's at normal incidence, and the colour is that of its mirror reflection in daylight. They and ε are means over polarisations. The film is free-standing and has that mean ε, and the sunlight is AM1.5G. The sphere is far smaller than the wavelength, and a value for a range is a mean over photon energy.", "The lowest plasmon is taken as the first energy at which ε₁ rises through zero with an ε₂ under 2, or under 5 if that zero is sharp. The strongest peak of energy loss can lie far higher. Over 8 eV ε₁ often grazes zero, so the plasmon can be many eV wide, and another zero could have counted. Its energy hasn't been tested against measurement."], "values": {"unscreened_plasma_energy_of_free_electrons_eV": 4.76, "least_unscreened_plasma_energy_over_polarisations_eV": 1.2, "polarisation_of_plasmon_and_onset": "across c", "lowest_plasmon_eV": 12.26, "interband_onset_eV": null, "reflectance_percent": {"450 nm": 37, "550 nm": 53, "633 nm": 67, "650 nm": 68}, "permittivity_at_633_nm": {"ε1": -8.4, "ε2": 6.3}, "interband_ε2": {"0.5 eV": 65, "0.75 eV": 39, "1 eV": 27, "1.25 eV": 16, "1.5 eV": 12, "2 eV": 5.6, "3 eV": 6.2, "5 eV": 7.1}, "plasmonic_quality_−ε1/ε2_at_633_nm": 1.3, "colour_CIELAB": {"L*": 79, "a*": 4, "b*": 18, "C*": 18}, "sunlight_absorbed_by_an_opaque_piece_percent": 35, "daylight_through_a_10_nm_film_percent": 54, "width_of_hyperbolic_range_eV": 0.0, "absorption_of_a_small_sphere_in_water_um2_per_um3": {"400 to 700 nm": 32, "700 to 1350 nm": 5.4}, "mean_interband_ε2_from_800_to_2500_nm": 29}, "structure": {"cell": {"a": 4.695, "c": 20.287}, "sites": [["Sr", "2g", 0, 0.5, 0.1198], ["Sr", "2g", 0, 0.5, 0.6176], ["Pt", "1a", 0, 0, 0], ["Pt", "1b", 0.5, 0.5, 0], ["Pt", "1c", 0.5, 0.5, 0.5], ["Bi", "2e", 0, 0, 0.2493], ["Bi", "2f", 0.5, 0.5, 0.2501], ["Bi", "2g", 0, 0.5, 0.4353], ["Bi", "2g", 0, 0.5, 0.9272]], "relaxed_in": "r²SCAN+rVV10", "starting_structure": "a calculated one from the Alexandria database"}, "ground_state": {"method": "r²SCAN+rVV10", "program": "dft", "energy_above_hull_meV_per_atom": 82, "magnetic_order": "none"}, "notes_on_the_results": {"notes": ["The free electrons' plasma energy is 4.76 eV (5.8 across c and 1.2 along c). The plasmon is given for light polarised across c, where the crystal conducts best. That polarisation's ε₁ first rises through zero at 3.13 eV, but with an ε₂ of 5.8 that is too damped to count as a plasmon. The lowest zero that is sharp, or has little loss, is the plasmon at 12.26 eV.", "Up to 8 eV, the mean ε₂ of the transitions between bands has a local peak of 7.2 at 4.0 eV. For light polarised across c, the ε₂ of the transitions between bands is already over 1 at 0.3 eV, the lowest energy that is looked at, so no onset is given. A clear window, in which it stays under 1 just above the plasmon, is looked for only where the plasmon lies under 5 eV.", "At 633 nm, by axis, ε is −12 + 5.7i across c and −0.43 + 7.4i along c. Depending on the polarisation, it reflects 81% across c and 38% along c, a contrast of 42 points by the unrounded values.", "Between 0.5 and 5 eV, a small sphere of it in water absorbs with its most prominent peak at 2.67 eV, where its cross-section for each volume is 44 μm² per μm³ and ε is −3.0 + 5.1i for the polarisation that absorbs most. By 5 eV that cross-section has risen further, to 61. The sphere's plasmon needs ε₁ near −3.5 and a small ε₂.", "From 2.00 eV to 3.13 eV, ε₁ is negative for one polarisation and positive for another, and that is the widest of several such stretches. But to count as hyperbolic it has to be larger in size than ε₂ in both, and no such range is 0.05 eV wide. Within that stretch it comes nearest at 2.67 eV, where ε is −3.0 + 5.1i across c and 3.2 + 5.4i along c."]}, "run_times": {"this_property": ["r²SCAN+rVV10 single point with independent-particle optics (15 atoms, 243 k-points, 267 bands, k·p interpolation between the k-points): 2.4 min on 16 vCPUs (Intel Xeon)."]}}